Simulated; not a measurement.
{"formula": "Sb4S5Cl2", "space_group": "Pnma", "property": "orbital make-up of the electronic states", "method": {"name": "r²SCAN+rVV10, with Löwdin's projections of the states", "program": "our DFT code", "known_error": "In our tests on 61 crystals, our DFT code and VASP agreed within 0.05 eV on a centre and 1 point on a share nine times in ten, but another choice of orbitals often changes a share by 10 to 60% of itself, and typically moves a centre by 0.1 eV, or by 0.3 for an early metal's d and 0.7 for a metal's p."}, "notes": ["Our DFT code projects the states on free atoms' orbitals, made orthogonal by Löwdin's method, and our own script averages over energy, so counts and shares are approximate.", "A shell's centre is the mean energy of the middle 80% of its filled states, over all its element's atoms, and its marks are the means around their 10% and 90% points. Its count includes its share of the bonds, so a formally empty shell has one too.", "Energies are from the valence-band top, and states are counted down to −17 eV. A shell may have gaps between its marks, so its centre is a mean and needn't be a level. Weight in a distant band can pull a mark far out, and the centre too.", "The shares of the highest filled and the lowest empty state are means over any states that are degenerate with them. Those within 0.3 eV can differ, since a flatter band nearby can outweigh that state.", "The rest of the states lies in shells that aren't named, such as most elements' outer s, or in no orbital, as between the atoms.", "These states are calculated without spin–orbit coupling, which would split Sb 5p.", "The remaining notes are on the crystal's structure and ground state.", "The gap in r²SCAN+rVV10 is typically 20 to 30% too narrow, by our tests."], "values": {"filled_shells": {"Sb 5s": {"electrons_per_atom": 1.8, "centre_eV": -8.05, "lower_mark_eV": -13.5, "upper_mark_eV": -1.5}, "Sb 5p": {"electrons_per_atom": 2.3, "centre_eV": null, "lower_mark_eV": null, "upper_mark_eV": -1.3}, "S 3p": {"electrons_per_atom": 4.6, "centre_eV": -2.43, "lower_mark_eV": -6.1, "upper_mark_eV": -0.6}, "Cl 3p": {"electrons_per_atom": 5.5, "centre_eV": -2.96, "lower_mark_eV": -5.0, "upper_mark_eV": -1.5}}, "shares_within_0.3_eV_of_the_valence_band_top_percent": {"S 3p": 72, "Sb 5s": 11, "Sb 5p": 10, "Cl 3p": 5, "the rest": 2}, "shares_within_0.3_eV_of_the_conduction_band_bottom_percent": {"Sb 5p": 65, "S 3p": 19, "Cl 3p": 3, "Sb 5s": 2, "the rest": 12}, "shares_of_the_highest_filled_state_percent": {"S 3p": 70, "Sb 5s": 14, "Sb 5p": 9, "Cl 3p": 6, "the rest": 2}, "shares_of_the_lowest_empty_state_percent": {"Sb 5p": 66, "S 3p": 20, "Cl 3p": 3, "Sb 5s": 3, "the rest": 9}}, "structure": {"cell": {"a": 10.712, "b": 9.508, "c": 11.179}, "sites": [["Sb", "4c", 0.0479, 0.25, 0.0559], ["Sb", "4c", 0.4513, 0.25, 0.0081], ["Sb", "8d", 0.2244, 0.0367, 0.6744], ["S", "4c", 0.1809, 0.25, 0.5365], ["S", "8d", 0.0111, 0.5559, 0.6537], ["S", "8d", 0.1788, 0.0504, 0.9889], ["Cl", "4c", 0.222, 0.25, 0.24], ["Cl", "4c", 0.4831, 0.25, 0.6652]], "relaxed_in": "r²SCAN+rVV10", "starting_structure": "a measured one from the Crystallography Open Database"}, "ground_state": {"method": "r²SCAN+rVV10", "program": "our DFT code", "energy_above_hull_meV_per_atom": 0, "magnetic_order": "none"}, "notes_on_the_results": {"notes": ["Part of Sb 5p lies far down, among the s bands, which pull its lower mark down to −12.3 eV, and can pull its centre too, which comes out at −4.15 eV, so neither is given as a value."]}, "run_times": {"this_property": ["Our DFT code, r²SCAN+rVV10 single point with density of states (44 atoms, 3×3×3 k-mesh, 180-point k-mesh for the density of states): 2.4 min on 16 vCPUs (AMD EPYC)."]}}